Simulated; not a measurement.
{"formula": "RbBiClF3", "space_group": "C2/m", "property": "effective masses", "method": {"name": "r²SCAN without spin–orbit coupling or phonons, as the bare bands' conductivity masses, averaged over each edge's carriers at 300 K", "program": "The DFT code and BoltzTraP2 26.3.1"}, "notes": ["A carrier's mass is the harmonic mean over directions.", "The distance to the next band is the least at one k-point, among the states within 0.1 eV of the edge.", "Spin–orbit coupling on its heavy atoms can change the masses markedly.", "Values are capped at 50 mₑ. A heavier mass is only rough, and the interpolation's noise can make it far too light.", "Coordinates of k are in the reciprocal axes of the conventional cell.", "The remaining notes are on the crystal's structure and ground state.", "Without spin–orbit coupling, the gap in r²SCAN of a compound of Pb, Bi or Po can be far wider than the real one, as it is in PbTe and Bi₂Te₃.", "With spin–orbit coupling a gap in r²SCAN is usually too narrow, so it needn't be nearer the real one than the gap without."], "caution": "Some of these results are doubtful; see the notes after them.", "structure": {"cell": {"a": 14.648, "b": 4.313, "c": 9.204, "beta": 103.71}, "sites": [["Rb", "4i", 0.1153, 0, 0.4069], ["Bi", "4i", 0.3541, 0, 0.1923], ["Cl", "4i", 0.1534, 0, 0.0673], ["F", "4i", 0.1303, 0, 0.7266], ["F", "4i", 0.3083, 0, 0.393], ["F", "4i", 0.4957, 0, 0.3178]], "relaxed_in": "r²SCAN", "starting_structure": "a calculated one from the Alexandria database"}, "values": {"electron_mass_mₑ": 1.1, "electron_masses_by_direction_mₑ": {"at 5° from a": 0.86, "along b": 1.1, "at 5° from the normal to the ab plane": 1.6}, "electron_density_of_states_mass_mₑ": 1.1, "effective_density_of_conduction_states_at_300_K_per_cm3": 2.8e+19, "conduction_bottom_at": "zone-boundary point k = (1, 0, −0.5)", "distance_to_the_next_conduction_band_eV": 0.89, "hole_mass_mₑ": 9.5, "hole_masses_by_direction_mₑ": {"along b": 5.0, "along a": 8.6, "normal to the ab plane": "over 50"}, "hole_density_of_states_mass_mₑ": 13, "effective_density_of_valence_states_at_300_K_per_cm3": 1.2e+21, "valence_top_at": "near k = (0, 0.35, 0.09)", "distance_to_the_next_valence_band_eV": 0.02}, "ground_state": {"method": "r²SCAN", "program": "dft", "energy_above_hull_meV_per_atom": 37, "magnetic_order": "none"}, "notes_on_the_results": {"notes": ["The valence band comes within 0.02 eV of its top at a point near k = (0, 0.33, 0.42) too.", "Holes, whose edge lies at a point near k = (0, 0.35, 0.09): 5.00 mₑ along b, 8.60 along a and 1200 normal to the ab plane, with a harmonic mean of 9.46. Their band comes within 0.02 eV of that edge at a point near k = (0, 0.33, 0.42). Their density-of-states mass, with all bands and valleys, is 13.1 mₑ. At the edge's own wavevector, the next band lies 0.22 eV lower. Among the states within 0.1 eV of the edge, that vertical distance falls to about 0.02 eV.", "The remaining notes are on the crystal's structure and ground state.", "The crystal's relaxation began in space group P-1 with 12 atoms in the primitive cell, and ended within 0.03 Å of the higher symmetry of space group C2/m."], "on_the_method": {"known_error": "We have no test on bands as narrow as its holes', whose masses depend strongly on the functional, and whose real carriers often hop as small polarons."}}, "run_times": {"this_property": ["r²SCAN single point with band energies, 5 runs (12 atoms, 36 k-points): from 10 s (bands at 102 k-points) to 28 s (bands at 293 k-points) on 16 vCPUs (Intel Xeon), summing to 98 s.", "r²SCAN single point with band energies (12 atoms, 36 k-points, bands at 1 k-point): 13 s on 4 vCPUs (Intel Xeon).", "BoltzTraP2, band interpolation and Boltzmann transport (12 atoms, 5 bands, 621 irreducible k-points): 10 s on 4 vCPUs (AMD EPYC).", "Together these used 28 vCPU-minutes."]}}